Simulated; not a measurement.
{"formula": "RhSbS3", "space_group": "Pnma", "property": "electric field gradients and quadrupole couplings", "method": {"name": "r²SCAN", "program": "dft", "known_error": "In our tests on 74 crystals, 83 quadrupole couplings of various elements lay typically 10% from the measured ones, and within 25% four times in five, though small ones can be far off."}, "notes": ["The gradients are for atoms at rest. Vzz is the tensor's principal value of largest size. A coupling is the size of eQVzz/h, for the isotope's tabulated quadrupole moment Q (Stone, IAEA, INDC(NDS)-0833, 2021). A site's number counts its element's sites in the structure's order.", "Spin–orbit coupling is left out, which can move the gradients at and beside Sb. In our tests it moved some heavy elements' by next to nothing, and Bi's in Bi₂Se₃ by over half."], "caution": "Some of these results are doubtful; see the notes after them.", "structure": {"cell": {"a": 8.754, "b": 3.666, "c": 12.498}, "sites": [["Rh", "4c", 0.1637, 0.25, 0.048], ["Sb", "4c", 0.0108, 0.25, 0.6697], ["S", "4c", 0.1745, 0.25, 0.4948], ["S", "4c", 0.2989, 0.25, 0.2109], ["S", "4c", 0.4952, 0.25, 0.6014]], "relaxed_in": "r²SCAN", "starting_structure": "a calculated one from the Alexandria database"}, "values": {"sites": {"Rh": {"Vzz_1e21_V_per_m2": 2.28, "asymmetry": 0.84}, "Sb": {"Vzz_1e21_V_per_m2": -24.7, "asymmetry": 0.14, "Vzz_axis": "at 54° to its shortest bond (to S)", "isotope": "121Sb", "quadrupole_coupling_size_MHz": 325, "highest_NQR_line_MHz": 97.1}, "S1": {"Vzz_1e21_V_per_m2": -2.49, "asymmetry": 0.79, "isotope": "33S", "quadrupole_coupling_size_MHz": 4.18, "highest_NQR_line_MHz": 2.3}, "S2": {"Vzz_1e21_V_per_m2": -7.61, "asymmetry": 0.07, "isotope": "33S", "quadrupole_coupling_size_MHz": 12.8, "highest_NQR_line_MHz": 6.39}, "S3": {"Vzz_1e21_V_per_m2": -1.78, "asymmetry": 0.35, "isotope": "33S", "quadrupole_coupling_size_MHz": 2.98, "highest_NQR_line_MHz": 1.52}}}, "ground_state": {"method": "r²SCAN", "program": "dft", "energy_above_hull_meV_per_atom": 12, "magnetic_order": "none"}, "notes_on_the_results": {"notes": ["Among the atoms of Sb, Vzz lies along 2 different directions.", "By Löwdin's projections, Sb's p orbital along the axis of Vzz holds 0.94 electrons, and the two across it 0.74 each on average. These counts move charge from anions to cations, so they compare only between sites with like neighbours, and to about 0.03 electron. In our tests such counts followed large changes of a gradient, but not always those of about 10%.", "Where the asymmetry is near 1, Vzz's sign and axis say little.", "The remaining notes are on the crystal's structure and ground state.", "Without spin–orbit coupling, a narrow gap in r²SCAN of a compound of Sb, Te, Hg or Tl can be too wide as well as too narrow."]}, "run_times": {"this_property": ["r²SCAN single point with electric field gradients (20 atoms, 96 k-points): 21 s on 4 vCPUs (AMD EPYC).", "r²SCAN single point (20 atoms, 96 k-points): 35 s on 4 vCPUs (AMD EPYC).", "Together these used 3.7 vCPU-minutes."]}}